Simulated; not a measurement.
{"formula": "Y3PO3", "space_group": "C2/m", "property": "refractive index and optical absorption", "method": {"name": "r²SCAN by independent particles, moved to HSE06's gap, without excitons, local fields, phonons or spin–orbit coupling", "program": "dft", "known_error": "In our tests on 54 crystals with direct gaps over 1.2 eV, it missed the refractive index measured below the gap by 3% on average, while Abbe numbers were about a quarter too high, and absorption near the edge was often only half the measured."}, "notes": ["The onsets share the error of HSE06's gap. In our tests on 150 semiconductors to which it gave 1 to 4 eV, HSE06 missed the measured gap by 0.3 eV on average, and was up to about 1 eV too narrow in ionic ones.", "Coordinates of k are in the reciprocal axes of the conventional cell.", "The remaining notes are on the crystal's structure and ground state.", "The gap in r²SCAN is typically 20 to 30% too narrow, by our tests."], "structure": {"cell": {"a": 12.798, "b": 3.699, "c": 11.544, "beta": 118.67}, "sites": [["Y", "4i", 0.1129, 0, 0.4425], ["Y", "4i", 0.1256, 0, 0.8896], ["Y", "4i", 0.3299, 0, 0.785], ["P", "4i", 0.3815, 0, 0.316], ["O", "4i", 0.0675, 0, 0.201], ["O", "4i", 0.3104, 0, 0.5883], ["O", "4i", 0.3357, 0, 0.9853]], "relaxed_in": "r²SCAN", "starting_structure": "a guess, made by putting other elements into a known structure and scaling its cell"}, "values": {"refractive_index_at_long_wavelengths": 2.49, "electronic_permittivity": 6.2, "refractive_index_at_589_nm": 2.78, "refractive_index_at_589_nm_by_polarisation": {"at 13° from a": 2.49, "at 42° from c": 2.61, "along b": 3.2}, "birefringence_at_long_wavelengths": 0.33, "birefringence_at_589_nm": 0.71, "abbe_number": null, "onset_of_direct_absorption_at_1_per_μm_eV": 2.34, "onset_above_band_gap_eV": 0.24, "onset_of_direct_absorption_at_10_per_μm_eV": 2.57, "direct_absorption_at_589_nm_per_μm": 0, "efficiency_of_an_ideal_solar_cell_0.5_μm_thick_by_direct_absorption_percent": 14.1}, "ground_state": {"method": "r²SCAN", "program": "dft", "energy_above_hull_meV_per_atom": 99, "magnetic_order": "none"}, "notes_on_the_results": {"notes": ["Every transition is moved up by 0.42 eV, which makes the least direct gap 2.28 eV, as in HSE06. The band gap in HSE06 is 2.10 eV, and without phonons nothing is absorbed between the two.", "The transition across r²SCAN's least direct gap, at the zone-boundary point k = (0, 0, 0.5), is forbidden or nearly so: its Kane energy 2|p|²/m is under 0.01 eV. The first transition at that point whose mean Kane energy is 1 eV or more lies 0.50 eV higher.", "Some polarisation reaches 1 per μm at 2.31 eV, and at 3.22 eV all of them do, a spread of 0.91 eV. The first polarisation lies along b and the last at 8° from a, 90° apart.", "Up to 9 eV, the mean ε₂, smoothed, has 5 peaks, of which the lowest in energy and the most prominent are 3.4 at 2.9 eV, 7.4 at 4.6 eV, 7.0 at 5.9 eV and 5.3 at 7.9 eV.", "The mean index rises by 0.3744 from 656 to 486 nm, for an Abbe number of 4.8, which doesn't count, since the crystal absorbs at or near those wavelengths.", "Sunlight (AM1.5G) offers 12.4 mA/cm² above the band gap of 2.10 eV, of which a film 500 nm thick on a mirror, with no reflection at its front, absorbs 8.5 by direct transitions. With only the radiative loss of a perfect absorber with that gap, a film's efficiency would be 14.1%."]}, "run_times": {"this_property": ["HSE06 single point with band energies (14 atoms, 36 k-points, bands at 7 k-points): 22 s on 16 vCPUs (AMD EPYC).", "r²SCAN single point with independent-particle optics, 2 runs (14 atoms, 80 k-points): 34 s (1 k-point for the optics, 52 empty bands) and 13 min (79 empty bands) on 4 vCPUs (AMD EPYC).", "Together these used 60 vCPU-minutes."]}}